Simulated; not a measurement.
{"formula": "Ga2Al2As2O9", "space_group": "Pbam", "property": "point defect", "of": {"defect": "Ge on As's site"}, "method": {"name": "r²SCAN supercell at one k-point, searched from several starting structures in PBEsol, relaxed in VASP, given its energies by single points in our DFT code, corrected for its size, and set against HSE06's band edges", "program": "VASP 6.6.1 for the supercells' structures, with our DFT code for their energies, our DFT code for the band edges and the permittivity, and pydefect 0.10.1 for the correction", "known_error": "Twenty donors' levels were 0.15 eV from measured ones on average, but the seven deeper than 0.1 eV were 0.4 off and the worst 1.4; formation energies were 0.5 eV off for Schottky and Frenkel pairs, nearly all in halides, and a like calculation of neutral oxygen vacancies was 0.8 eV off. All those tests but the oxygen vacancies' had VASP's energies for the supercells, and not our DFT code's. The cells weren't relaxed again in our DFT code, which would usually change the energies only slightly. A capture's relaxation and emission peak are more sensitive to that."}, "notes": ["Charges from +1 to −1 were calculated, in a supercell of 60 atoms whose images lie 9.6 Å apart. There, at one mean-value k-point, away from Γ, VASP relaxed eight defect structures with PBEsol, and then, with r²SCAN, the best at each charge that the defect held. A relaxation stops, often at its first step in the second functional, once it is predicted to gain under 4 meV more in the first or 8 meV in the second, and that gain is counted. One that runs out of steps may have up to 50 meV left. The size correction (after Kumagai and Oba) uses a static permittivity of 10.0 to 11.3 by axis.", "The remaining notes are on the crystal's structure and ground state.", "The gap in r²SCAN is typically 20 to 30% too narrow, by our tests."], "caution": "Some of these results are doubtful; see the notes after them.", "values": {"host_band_gap_eV": 5.0, "stable_charges": [1, 0, -1], "transition_levels": [{"charges": "+1/0", "above_valence_band_eV": 1.25, "below_conduction_band_eV": 3.75}, {"charges": "0/-1", "above_valence_band_eV": 2.21, "below_conduction_band_eV": 2.78}], "formation_energy_with_fermi_level_at_valence_band_top_eV": {"+1": 0.39, "0": 1.64, "-1": 3.85}, "formation_energy_with_fermi_level_in_mid_gap_eV": 1.35, "growth_for_these_energies": {"favours_the_defect": "most", "chemical_potentials_from_elements_at_0_K_eV": {"Ge": -1.21, "As": 0.0}, "in_equilibrium_with": ["elemental As", "solid Ga₂O₃ from the Materials Project", "solid GeO₂ from the Materials Project", "solid Al₂GeO₅ (structure by analogy)"]}, "unpaired_electrons": {"+1": 0, "0": 1, "-1": 0}, "capture_of_a_carrier": {"charge_before": 0, "captures": "electron", "zero_phonon_line_eV": 2.78, "relaxation_energy_eV": 1.4, "mean_phonon_energy_meV": 64, "huang_rhys_factor": 22.0, "classical_barrier_to_nonradiative_capture_eV": 0.34, "emission_peak_if_radiative_eV": 1.38, "emission_width_at_300_K_eV": 0.77}}, "structure": {"cell": {"a": 7.787, "b": 7.935, "c": 5.645}, "sites": [["Ga", "4g", 0.1559, 0.3376, 0], ["Al", "4e", 0, 0, 0.245], ["As", "4h", 0.1892, 0.6851, 0.5], ["O", "2c", 0, 0.5, 0], ["O", "4g", 0.1177, 0.8988, 0], ["O", "4h", 0.1354, 0.9082, 0.5], ["O", "8i", 0.1501, 0.1942, 0.2664]], "relaxed_in": "r²SCAN", "starting_structure": "a guess, made by putting other elements into another crystal's structure, and relaxing or resizing it with learned potentials"}, "ground_state": {"method": "r²SCAN", "program": "our DFT code", "energy_above_hull_meV_per_atom": 0, "magnetic_order": "none"}, "notes_on_the_results": {"notes": ["Aligned by the mean electrostatic potential, HSE06's valence-band top lies 0.58 eV below r²SCAN's, and its conduction-band bottom 0.35 eV above r²SCAN's, whose gap is 4.07 eV with the supercell's settings. Unless it is said below, a deep level stays put while those edges move, so its depth changes by that edge's shift.", "The formation energies and levels are from single points in our DFT code with r²SCAN, at the same k-point, on the structures that VASP relaxed: the perfect cell's and the defect's at charges of +1, 0 and −1. The elements' energies are our DFT code's too, as the chemical potentials are. The structures, the spins, the orbitals that decide which states count and the relaxation that follows a capture are VASP's. So are r²SCAN's own gap and band edges above, and the energy by which the perfect crystal traps a carrier, which therefore compares only roughly with the energies here.", "At a charge of −1, it has 3 O at 1.94 Å, where As had 3 O at 1.82 Å. At a charge of 0, with one unpaired electron and 49% of the atoms' spin on one Ge, it has 3 O at 1.82 Å, where As had 3 O at 1.82 Å. At a charge of +1, it has 3 O at 1.75 Å, where As had 3 O at 1.82 Å, and lies 0.4 Å off the site.", "At a charge of 0 the defect can capture an electron from the conduction-band bottom, which frees 2.78 eV. The atoms then move, by 3.3 amu^½ Å in mass-weighted distance, and give 1.40 eV to phonons, so the emission peaks at 1.38 eV. Of that relaxation, 0.43 eV is the correction for the cell's size, mostly for the ions' polarisation beyond it. The motion and its forces are only those within the cell. By the forces that set off that motion, the phonons' mean energy is 64 meV, and so the Huang–Rhys factor is 22. That makes the band 0.70 eV wide at half its height in the cold, and 0.77 eV at 300 K. The two states' parabolas cross 0.34 eV up, which is the classical barrier to capture without light. Any error in HSE06's gap passes into these energies. Stiff modes rule the phonons' mean energy, so the Huang–Rhys factor is a lower bound. The electron is taken from its band's edge, though by this method it first traps itself in this crystal, by 0.58 eV, which would lower the zero-phonon line by as much. In our tests in GaN, this method's emission peaks were 0.15 to 0.9 eV too low.", "O₂ is taken as no richer than at 1000 K and 1 bar, and all else is at 0 K. With the Fermi level less than 1.15 eV below the conduction-band bottom its energy is below zero, so it would form until it had pushed the Fermi level back.", "Only the nearest neighbours are listed, so longer bonds may be left out. HSE06 often makes so wide a gap too narrow, by a few tenths of an eV or, in the widest, by over 2 eV, so levels may lie further from one edge or both than is given, and one just inside the true gap may be missed. The edges' error also passes into the formation energies of charged states, and of those with a shallow or localised carrier."]}, "run_times": {"this_property": ["Our DFT code, r²SCAN single point (30 atoms, 24 k-points): 20 s on 4 vCPUs (Intel Xeon).", "Our DFT code, HSE06 single point with band energies (30 atoms, 16 k-points, bands at 2 k-points): 2.4 min on 16 vCPUs (Intel Xeon).", "Our DFT code, r²SCAN single point with band energies (30 atoms, 54 k-points, bands at 4 k-points): 34 s on 4 vCPUs (Intel Xeon).", "Our DFT code, r²SCAN DFPT Γ-point phonons, permittivity and Born charges with their ground state (30 atoms, 24 k-points, further k-points of its own for the field's response): 80 s on 16 vCPUs (Intel Xeon).", "pydefect, finite-size charge corrections, 9 runs: 2 to 3 s each on 4 vCPUs, summing to 21 s.", "Our DFT code, r²SCAN single point, 4 runs (60 atoms, 1 k-point): from 15 s to 28 s (spin-polarised) on 4 vCPUs (Intel Xeon), summing to 81 s.", "Its runs, timed or not, include those on the perfect crystal, and any on an element, but not those behind its hull of competing phases."]}}